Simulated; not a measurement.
{"formula": "LiCr(PO4)(OH)", "space_group": "P-1", "property": "effective masses", "method": {"name": "r²SCAN+U without spin–orbit coupling or phonons, as the bare bands' conductivity masses, averaged over each edge's carriers at 300 K", "program": "The DFT code and BoltzTraP2 26.3.1"}, "notes": ["A carrier's mass is the harmonic mean over directions.", "The distance to the next band is the least at one k-point, among the states within 0.1 eV of the edge.", "A density-of-states mass is that of one band with both spins which would hold as many carriers.", "The moments are held in their order, which a real crystal may have lost at 300 K. Another order, even of nearly the same energy, can halve or double a heavy mass.", "These masses can depend strongly on the U, and with the same U two codes differed by a quarter in one of our tests. Real carriers in such a crystal may hop as small polarons, which are left out.", "Coordinates of k are in the reciprocal axes of the conventional cell.", "The remaining notes are on the crystal's structure and ground state.", "In our tests on oxides, the gap in r²SCAN with a U missed measured ones by 0.5 eV on average, and was about as often too wide as too narrow.", "r²SCAN+U can choose the wrong magnetic order, or give one to a crystal that really has none."], "caution": "Some of these results are doubtful; see the notes after them.", "structure": {"cell": {"a": 5.085, "b": 5.311, "c": 7.214, "alpha": 106.65, "beta": 109.19, "gamma": 97.69}, "sites": [["Li", "2i", 0.2549, 0.6066, 0.1767], ["Cr", "1a", 0, 0, 0], ["Cr", "1b", 0, 0, 0.5], ["H", "2i", 0.3553, 0.0694, 0.3469], ["P", "2i", 0.3227, 0.6385, 0.7684], ["O", "2i", 0.1108, 0.6597, 0.8818], ["O", "2i", 0.1587, 0.954, 0.2768], ["O", "2i", 0.2661, 0.7879, 0.6122], ["O", "2i", 0.3109, 0.3387, 0.6631], ["O", "2i", 0.3675, 0.244, 0.0669]], "relaxed_in": "r²SCAN+U (U = 1 eV on Cr)", "starting_structure": "a calculated one from the Materials Project"}, "values": {"electron_mass_mₑ": 3.3, "electron_masses_by_direction_mₑ": {"at 3° from c": 1.4, "at 29° from the normal to the ac plane": 6.8, "at 10° from [1−10]": 14}, "electron_density_of_states_mass_mₑ": 3.9, "effective_density_of_conduction_states_at_300_K_per_cm3": 1.9e+20, "conduction_bottom_at": "Γ", "distance_to_the_next_conduction_band_of_its_spin_eV": 0.03, "distance_to_the_conduction_bottom_of_the_other_spin_eV": 0.76, "hole_mass_mₑ": 3.5, "hole_masses_by_direction_mₑ": {"at 8° from b": 1.7, "at 20° from [111]": 4.1, "at 10° from [10−1]": 46}, "hole_density_of_states_mass_mₑ": 4.7, "effective_density_of_valence_states_at_300_K_per_cm3": 2.6e+20, "valence_top_at": "zone-boundary point k = (0.5, −0.5, 0)", "distance_to_the_next_valence_band_of_its_spin_eV": 0.11, "distance_to_the_valence_top_of_the_other_spin_eV": 0.98}, "ground_state": {"method": "r²SCAN+U", "program": "dft", "energy_above_hull_meV_per_atom": 0, "magnetic_order": "ferromagnetic", "kind_of_order_is_decided_in_this_method": false}, "notes_on_the_results": {"notes": ["The remaining notes are on the crystal's structure and ground state.", "The magnetic order is undecided, since the lowest states are too close to rank with confidence.", "The gap depends on the order: in r²SCAN+U and on the same k-points, another state, with opposed spins and no net moment, has a gap that is 0.27 eV wider."], "on_the_method": {"known_error": "We have no test on magnets or on bands as narrow as its electrons' and holes', whose masses depend strongly on the functional and the U, and whose real carriers often hop as small polarons."}}, "run_times": {"this_property": ["r²SCAN+U single point with band energies, 6 runs (18 atoms, 280 k-points, spin-polarised): from 18 s (bands at 267 k-points) to 99 s (bands at 320 k-points) on 16 vCPUs, summing to 4.3 min.", "BoltzTraP2, band interpolation and Boltzmann transport (18 atoms, 7 bands, 679 irreducible k-points): 12 s on 4 vCPUs (AMD EPYC).", "Together these used 70 vCPU-minutes."]}}